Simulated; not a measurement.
{"formula": "Pa3Pd2Si4", "space_group": "C2/m", "property": "optical response and colour of a metal", "method": {"name": "r²SCAN", "program": "dft", "known_error": "In our tests on 21 metals, its reflectance near 633 nm missed the measured one by 4 percentage points in the median, but by 19 to 28 in copper, TiN and AuAl₂, and in an earlier test by 38 in VN."}, "notes": ["The spectrum is that of independent particles, without local fields or spin–orbit coupling. The free electrons' damping isn't calculated, but taken as 0.1 eV. The transitions between bands are smeared by 0.1 eV, and their lifetimes, which would smooth peaks and dips, are left out.", "A reflectance is a flat surface's at normal incidence, and the colour is that of its mirror reflection in daylight. They and ε are means over polarisations. The film is free-standing and has that mean ε, and the sunlight is AM1.5G. The sphere is far smaller than the wavelength, and a value for a range is a mean over photon energy.", "Correlation, which makes the electrons of a narrow f band heavier, is left out, so the real plasma energies are probably lower. r²SCAN misplaces the f levels of Pa, so the transitions from or to them are unreliable.", "The lowest plasmon is taken as the first energy at which ε₁ rises through zero with an ε₂ under 2, or under 5 if that zero is sharp. The strongest peak of energy loss can lie far higher. Over 8 eV ε₁ often grazes zero, so the plasmon can be many eV wide, and another zero could have counted. Its energy hasn't been tested against measurement.", "The remaining notes are on the crystal's structure and ground state.", "Few compounds of Pa have been made, so a missing competing phase is likelier than usual.", "DFT can miss strong correlation in the 5f bands of protactinium, so the real states at the Fermi level may be quite different."], "values": {"unscreened_plasma_energy_of_free_electrons_eV": 1.95, "least_unscreened_plasma_energy_over_polarisations_eV": 1.51, "polarisation_of_plasmon_and_onset": "in the direction in which the crystal conducts best", "lowest_plasmon_eV": 16.02, "interband_onset_eV": null, "reflectance_percent": {"450 nm": 47, "550 nm": 52, "633 nm": 53, "650 nm": 53}, "permittivity_at_633_nm": {"ε1": 1.9, "ε2": 22}, "interband_ε2": {"0.5 eV": 70, "0.75 eV": 39, "1 eV": 34, "1.25 eV": 28, "1.5 eV": 25, "2 eV": 22, "3 eV": 11, "5 eV": 12}, "colour_CIELAB": {"L*": 77, "a*": -1, "b*": 5, "C*": 5}, "sunlight_absorbed_by_an_opaque_piece_percent": 46, "daylight_through_a_10_nm_film_percent": 23, "width_of_hyperbolic_range_eV": 0.0, "absorption_of_a_small_sphere_in_water_um2_per_um3": {"400 to 700 nm": 15, "700 to 1350 nm": 5.2}, "mean_interband_ε2_from_800_to_2500_nm": 36}, "structure": {"cell": {"a": 10.563, "b": 4.138, "c": 8.118, "beta": 103.05}, "sites": [["Pa", "2a", 0, 0, 0], ["Pa", "4i", 0.3362, 0, 0.3238], ["Pd", "4i", 0.3823, 0, 0.7148], ["Si", "4i", 0.0601, 0, 0.396], ["Si", "4i", 0.278, 0, 0.9478]], "relaxed_in": "r²SCAN", "starting_structure": "a calculated one from the Alexandria database"}, "ground_state": {"method": "r²SCAN", "program": "dft", "energy_above_hull_meV_per_atom": 0, "magnetic_order": "none"}, "notes_on_the_results": {"notes": ["The free electrons' plasma energy is 1.95 eV (2.2 along b, 2.1 at 30° from a and 1.5 at 17° from c). The plasmon is given for light polarised in the direction in which the crystal conducts best. That polarisation's ε₁ first rises through zero at 0.57 eV, but with an ε₂ of 57 that is too damped to count as a plasmon. The lowest zero that is sharp, or has little loss, is the plasmon at 16.02 eV.", "For light polarised in the direction in which the crystal conducts best, the ε₂ of the transitions between bands is already over 1 at 0.3 eV, the lowest energy that is looked at, so no onset is given. A clear window, in which it stays under 1 just above the plasmon, is looked for only where the plasmon lies under 5 eV.", "At 633 nm, by axis, ε is −1.7 + 27i along b, 1.6 + 22i along c and 5.7 + 18i perpendicular to the bc plane. Depending on the polarisation, the reflectance runs from 46 to 60%, a contrast of 14 points.", "The absorption of a small sphere of it in water has no strong, clear peak between 0.5 and 5 eV, but rises to 37 μm² per μm³ by 5 eV. The sphere's plasmon needs ε₁ near −3.5 and a small ε₂.", "From 1.91 eV to 3.18 eV, ε₁ is negative for one polarisation and positive for another, and that is the widest of several such stretches. But to count as hyperbolic it has to be larger in size than ε₂ in both, and no such range is 0.05 eV wide. Within that stretch it comes nearest at 2.60 eV, where ε is −3.5 + 16i along b and 3.6 + 11i at 47° from a."]}, "run_times": {"this_property": ["r²SCAN single point with independent-particle optics (9 atoms, 384 k-points, 144 bands, k·p interpolation between the k-points): 4.5 min on 4 vCPUs (Intel Xeon)."]}}